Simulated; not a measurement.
{"formula": "Zr3O3N2", "space_group": "Cmcm", "property": "point defect", "of": {"defect": "O on N's site"}, "method": {"name": "r²SCAN supercell at one k-point, searched from several starting structures in PBEsol, relaxed in VASP, given its energies by single points in our DFT code, corrected for its size, and set against HSE06's band edges", "program": "VASP 6.6.1 for the supercells' structures, with our DFT code for their energies, our DFT code for the band edges and the permittivity, and pydefect 0.10.1 for the correction", "known_error": "This sort of defect wasn't checked systematically, but donors' levels deeper than 0.1 eV were 0.4 eV from measured ones on average, and anion vacancies' 0.6 eV; formation energies were 0.5 eV off for Schottky and Frenkel pairs, nearly all in halides, and a like calculation of neutral oxygen vacancies was 0.8 eV off. All those tests but the oxygen vacancies' had VASP's energies for the supercells, and not our DFT code's. The cells weren't relaxed again in our DFT code, which would usually change the energies only slightly."}, "notes": ["Charges from +1 to −1 were calculated, in a supercell of 80 atoms whose images lie 10.6 Å apart. There, at one mean-value k-point, away from Γ, VASP relaxed ten defect structures with PBEsol, and then, with r²SCAN, the best at each charge that the defect held. A relaxation stops, often at its first step in the second functional, once it is predicted to gain under 4 meV more in the first or 8 meV in the second, and that gain is counted. One that runs out of steps may have up to 50 meV left. The size correction (after Kumagai and Oba) uses a static permittivity of 13 to 25 by axis.", "The remaining notes are on the crystal's structure and ground state.", "The gap in r²SCAN is typically 20 to 30% too narrow, by our tests."], "caution": "Some of these results are doubtful; see the notes after them.", "structure": {"cell": {"a": 4.048, "b": 10.643, "c": 10.646}, "sites": [["Zr", "4c", 0, 0.1909, 0.25], ["Zr", "8f", 0, 0.1434, 0.5577], ["O", "4c", 0, 0.753, 0.25], ["O", "8f", 0, 0.0436, 0.1156], ["N", "8f", 0, 0.2987, 0.0789]], "relaxed_in": "r²SCAN", "starting_structure": "a calculated one from the Materials Project"}, "values": {"host_band_gap_eV": 4.08, "stable_charges": [1, 0], "further_charges_may_be_stable": true, "transition_levels": [{"charges": "+1/0", "above_valence_band_eV": null, "below_conduction_band_eV": null}], "formation_energy_with_fermi_level_at_valence_band_top_eV": {"+1": -2.49, "0": null}, "formation_energy_with_fermi_level_in_mid_gap_eV": -0.45, "growth_for_these_energies": {"favours_the_defect": "most", "chemical_potentials_from_elements_at_0_K_eV": {"O": -4.21, "N": -1.1}, "in_equilibrium_with": ["the phases into which the crystal would decompose, in its place", "solid ZrO₂ from the Materials Project", "solid Zr₂ON₂ from the Materials Project", "solid ZrN from our own calculations"]}, "opposite_growth": {"chemical_potentials_from_elements_at_0_K_eV": {"O": -4.16, "N": -1.03}, "in_equilibrium_with": ["the phases into which the crystal would decompose, in its place", "N₂ gas at 1000 K and 1 bar", "solid ZrO₂ from the Materials Project", "solid Zr₂ON₂ from the Materials Project"], "adds_to_formation_energy_eV": 0.02}}, "ground_state": {"method": "r²SCAN", "program": "our DFT code", "energy_above_hull_meV_per_atom": 7, "magnetic_order": "none"}, "notes_on_the_results": {"notes": ["Aligned by the mean electrostatic potential, HSE06's valence-band top lies 0.53 eV below r²SCAN's, and its conduction-band bottom 0.30 eV above r²SCAN's, whose gap is 3.25 eV with the supercell's settings. Unless it is said below, a deep level stays put while those edges move, so its depth changes by that edge's shift.", "The formation energies and levels are from single points in our DFT code with r²SCAN, at the same k-point, on the structures that VASP relaxed: the perfect cell's and the defect's at a charge of +1. The elements' energies are our DFT code's too, as the chemical potentials are. The structures, the spins, the orbitals that decide which states count, the trapped electron's binding and the band masses are VASP's. So are r²SCAN's own gap and band edges above.", "The level (+1/0) isn't settled: at a charge of 0, the search for a trapped electron found only one that has at most a quarter of its orbital on any one atom, and whose depth this method can't give. It isn't known whether the defect can turn negative.", "At a charge of +1, it has 4 Zr at 2.17 to 2.28 Å, where N had 4 Zr at 2.13 to 2.20 Å.", "These energies put the crystal 7 meV per atom above its competing phases of other formulas, which is within the functional's error, so it is taken as level with them, which narrows the chemical potentials' range or fixes them.", "At a charge of −1 the extra electrons spread widely from each of the search's usual starting structures that settled in PBEsol, whose conduction band lies too low. So four distorted starting structures were relaxed again at a k-point where that band lies 0.13 eV higher. None gave a settled structure with those electrons localised in the gap. A DX centre isn't ruled out.", "These further numbers aren't settled. At a charge of 0 the search for a trapped electron found one that is bound by 0.19 eV, but only 24% of it lies on its leading atom. The distortion that traps the electron costs 0.54 eV, so that its light would peak at 3.35 eV.", "These numbers aren't settled, and are only for information. With the Fermi level at the valence-band top, the formation energy came out at 1.55 eV or less at a charge of 0. A bound isn't a run's energy, but that of the next charge with a weakly bound carrier added.", "N₂ and O₂ are taken as no richer than at 1000 K and 1 bar, and all else is at 0 K. With the Fermi level less than 2.49 eV above the valence-band top its energy is below zero, so it would form until it had pushed the Fermi level back.", "Only the nearest neighbours are listed, so longer bonds may be left out. HSE06 often makes so wide a gap too narrow, by a few tenths of an eV or, in the widest, by over 2 eV, so levels may lie further from one edge or both than is given, and one just inside the true gap may be missed. The edges' error also passes into the formation energies of charged states, and of those with a shallow or localised carrier.", "Another form of this crystal is 4 meV per atom lower, so this one may be unstable to a distortion that this supercell can't hold."]}, "run_times": {"this_property": ["Our DFT code, r²SCAN single point, 3 runs: from 5 s (16 atoms, 48 k-points) to 45 s (80 atoms, 1 k-point, charged cell) on 4 vCPUs, summing to 73 s.", "Our DFT code, HSE06 single point with band energies (16 atoms, 24 k-points, bands at 2 k-points): 43 s on 16 vCPUs (Intel Xeon).", "Our DFT code, r²SCAN single point with band energies (16 atoms, 96 k-points, bands at 4 k-points): 10 s on 4 vCPUs (AMD EPYC 9R45).", "Our DFT code, r²SCAN DFPT Γ-point phonons, permittivity and Born charges with their ground state (16 atoms, 48 k-points, further k-points of its own for the field's response): 45 s on 16 vCPUs (AMD EPYC).", "pydefect, finite-size charge corrections, 16 runs: 2 to 6 s each on 4 vCPUs (Intel Xeon), summing to 50 s.", "Its runs, timed or not, include those on the perfect crystal, and any on an element, but not those behind its hull of competing phases."]}}